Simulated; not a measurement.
{"formula": "PaO(OH)Se", "space_group": "P2_1/m", "property": "refractive index and optical absorption", "method": {"name": "r²SCAN by independent particles, moved to HSE06's gap, without excitons, local fields, phonons or spin–orbit coupling", "program": "dft", "known_error": "In our tests on 54 crystals with direct gaps over 1.2 eV, it missed the refractive index measured below the gap by 3% on average, while Abbe numbers were about a quarter too high, and absorption near the edge was often only half the measured."}, "notes": ["If p, d or f levels of Pa form a band edge, spin–orbit coupling mixes them, which can brighten a weak or forbidden transition, though not one that parity forbids, and can shrink the spread between polarisations. r²SCAN misplaces the f levels of Pa, so the transitions from or to them are unreliable.", "The onsets share the error of HSE06's gap. In our three tests on gaps that end in an empty f level, HSE06 without spin–orbit coupling lay 0 to 1.1 eV above the measured optical gap.", "Coordinates of k are in the reciprocal axes of the conventional cell.", "The remaining notes are on the crystal's structure and ground state.", "Few compounds of Pa have been made, so a missing competing phase is likelier than usual.", "The ground state's two gaps alone don't show whether spin–orbit coupling has inverted the bands.", "Where empty 5f levels set the gap, that in r²SCAN can be far narrower than a hybrid functional's, and we haven't tested it against measurement.", "With spin–orbit coupling a gap in r²SCAN is usually too narrow, unless the bands are inverted, so it needn't be nearer the real one than the gap without."], "caution": "Some of these results are doubtful; see the notes after them.", "values": {"refractive_index_at_long_wavelengths": 3.11, "electronic_permittivity": 9.68, "refractive_index_at_589_nm": 3.36, "refractive_index_at_589_nm_by_polarisation": {"at 9° from a": 3.1, "nearly perpendicular to the ab plane": 3.42, "along b": 3.57}, "birefringence_at_long_wavelengths": 0.085, "birefringence_at_589_nm": 0.477, "abbe_number": null, "onset_of_direct_absorption_at_1_per_μm_eV": 1.34, "onset_above_band_gap_eV": 0.11, "onset_of_direct_absorption_at_10_per_μm_eV": 1.58, "direct_absorption_at_589_nm_per_μm": 22, "efficiency_of_an_ideal_solar_cell_0.5_μm_thick_by_direct_absorption_percent": 29.8}, "structure": {"cell": {"a": 5.473, "b": 3.729, "c": 6.79, "beta": 101.69}, "sites": [["Pa", "2e", 0.1743, 0.25, 0.2187], ["O", "2e", 0.0628, 0.25, 0.8857], ["O", "2e", 0.6088, 0.25, 0.8685], ["H", "2e", 0.428, 0.25, 0.8278], ["Se", "2e", 0.7364, 0.25, 0.4332]], "relaxed_in": "r²SCAN", "starting_structure": "a calculated one from the Alexandria database"}, "ground_state": {"method": "r²SCAN", "program": "dft", "energy_above_hull_meV_per_atom": 58, "magnetic_order": "none"}, "notes_on_the_results": {"notes": ["Every transition is moved up by 0.58 eV, which makes the least direct gap 1.29 eV, as in HSE06. The band gap in HSE06 is 1.22 eV, and without phonons nothing is absorbed between the two.", "The transition across r²SCAN's least direct gap, at the zone-boundary point k = (0, 0, 0.5), is forbidden or nearly so: its Kane energy 2|p|²/m is under 0.01 eV. No transition at that point up to 3.0 eV higher has a mean Kane energy of 1 eV.", "Some polarisation reaches 1 per μm at 1.31 eV, and at 1.40 eV all of them do, a spread of 0.10 eV. The first polarisation lies along b and the last at 6° from a, 90° apart.", "Up to 8 eV, the mean ε₂, smoothed by 0.1 eV, has peaks of 9.5 at 2.8 eV, 7.1 at 3.7 eV and 5.9 at 6.4 eV.", "Light of 589 nm lies above the direct gap, so the index there is the real part of a complex one, which we haven't tested and which can change fast with the wavelength. The mean index doesn't rise from 656 nm to 486, where it is 3.52 and 3.45, so it has no Abbe number.", "Sunlight (AM1.5G) offers 38.8 mA/cm² above the band gap of 1.22 eV, of which a film 500 nm thick on a mirror, with no reflection at its front, absorbs 35.0 by direct transitions. With only the radiative loss of a perfect absorber with that gap, a film's efficiency would be 29.8%.", "Spin–orbit coupling, which is left out, narrows the least direct gap by 0.28 eV, and may move the onsets by as much."]}, "run_times": {"this_property": ["HSE06 single point with band energies (10 atoms, 120 k-points, bands at 5 k-points): 2.1 min on 16 vCPUs (Intel Xeon).", "r²SCAN single point with independent-particle optics (10 atoms, 240 k-points, 120-point k-mesh for the optics, 96 bands, k·p interpolation between the k-points): 56 s on 4 vCPUs (Intel Xeon).", "r²SCAN single point with independent-particle optics (10 atoms, 240 k-points, 1 k-point for the optics, 38 empty bands): 45 s on 4 vCPUs (Intel Xeon).", "Together these used 40 vCPU-minutes."]}}